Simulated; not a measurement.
{"property": "migration barrier of a dopant or an impurity", "host": "GeO2", "host_structure": "rutile", "guest": "B", "defect": "interstitial B", "charge": 3, "unpaired_electrons": 0, "choice_of_charge": "A rough first look in r²SCAN tried the charges +3, +1 and −1, and set aside −1, for which it had no lowest form that held its carriers. This one was taken as the lowest of the rest over part of the gap. It needn't be the stable one at a given Fermi level.", "definition": "The highest point of the lowest path that was found on which the guest can travel without end in at least one direction, counted from the defect's lowest form (a form is a relaxed local minimum), at a fixed charge and spin. As for diffusion in equilibrium, the path needn't pass through that form, though a guest that starts there has to get out of it first. The guest may take a host atom's site while that atom stays beside it (within 3.3 Å for the lowest form, unless the path has a lower one, and about 4.7 Å on the way, or 0.3 Å more in the larger cell). It leaves out the energy to form the defect, and any trapping at others.", "method": "Plane-wave PAW DFT in our DFT code, on the host's r²SCAN lattice, with the supercell fixed and all atoms free. Forms were relaxed from many starts and joined by climbing-image elastic bands, in r²SCAN at 420 eV, in 96 sites with one mean-value k-point. The search then went on from its low forms and hops in 288 sites with one mean-value k-point. In all it took 60 relaxations and 43 bands in r²SCAN. r²SCAN's barrier is from single points on the deciding structures, at 520 eV with 2×2×2 k-points. HSE06's adds to each of those the change from r²SCAN to HSE06 in the 96-site cell, where both relaxed the forms and the bands. HSE06 had no search of its own. The barrier has no spin polarisation. Single points at 420 eV, with the searches' k-points, then tested the lowest form and the highest saddle against r²SCAN's triplet and, if that lay under 2.5 eV above, against a start with opposite spins. Warnings about magnetism can come from those. A charged cell has a uniform background, and no correction, which would nearly cancel in a barrier. There is no zero-point, thermal, spin–orbit or added dispersion term.", "known_errors": "Against measured barriers of interstitials, r²SCAN missed 13 in covalent semiconductors, mostly silicon, by 0.11 eV on average (at worst 0.75 too low); 5 of H, Li and He in TiO₂, SnO₂ and In₂O₃ by 0.42 eV on average (at worst 1.15 too low); and 10 loosely measured ones, most in nitrides, by 0.43 eV on average (at worst 1.15 too low). HSE06 did about as well. None was of a halogen or in HfO₂, ZrO₂ or Al₂O₃, and a measured barrier can include trapping or be along a harder direction. The search can miss a lower form or path. A second one, with other random starts and twice the effort, moved 3 of 97 barriers by over 0.1 eV. VASP, on the same structures, came within 0.02 eV of 18 r²SCAN barriers of closed-shell defects in hosts with a gap, on average, and 0.11 at worst.", "migration_barrier_eV": {"r2SCAN": 1.0, "HSE06": 1.03}, "r2SCAN_barrier_is_for_travel": "along [0 0 1]", "directions": {"about": "These are r²SCAN's as relaxed, and those by extent count from form A. Directions and planes are in the conventional cell, and stand for their equivalents, which together may span more dimensions than one path does. All but the lowest had a lighter search, and so are upper bounds.", "r2SCAN_barriers_by_extent_of_travel_eV": {"along [0 0 1]": 1.0, "in all three dimensions": 2.57}}, "path": {"about": "Structures and energies here are r²SCAN's as relaxed, before the final single points, and energies count from form A. A letter stands for all of a form's copies by symmetry, and a hop may be taken either way. Up to five of the lowest forms are listed, with those on the path. Other atoms than those named may lie well off their sites.", "forms": {"A": {"r2SCAN_energy_eV": 0.0, "is": "B between the sites. Nearest to the guest are 4 O at 1.48 Å."}, "B": {"r2SCAN_energy_eV": 0.41, "is": "B between the sites. Nearest to the guest are 4 O at 1.44 to 1.60 Å."}, "C": {"r2SCAN_energy_eV": 0.8, "is": "B between the sites. Nearest to the guest are 4 O at 1.45 to 1.52 Å."}, "D": {"r2SCAN_energy_eV": 2.55, "is": "B between the sites. Nearest to the guest are 4 O at 1.40 to 1.55 Å."}}, "hops": [{"hop": 1, "between": ["A", "B"], "largest_moves": "Ge by 1.2 Å and B by 1.1 Å", "r2SCAN_energies_along_it_eV": [0.0, 1.0, 0.81, 0.74, 0.41], "is_the_highest": true}], "a_sequence_of_hops_that_repeats": [1, 1], "at_the_highest_saddle": "Nearest to the guest are 3 O at 1.41 to 1.42 Å and 1 O at 1.95 Å."}, "r2SCAN_as_relaxed_by_sites_in_the_supercell_eV": {"96": 1.06, "288": 1.0, "96, for the larger cell's form and saddle": 1.06}, "structures": {"about": "The cells are the host's r²SCAN ones. The atoms are those within 4.5 Å of the guest, in Å from it, as r²SCAN relaxed them. The saddle needn't lie beside the lowest form.", "space_group": "P4_2/mnm (136)", "conventional_cell_ang": [[4.41, 0.0, 0.0], [0.0, 4.41, 0.0], [0.0, 0.0, 2.87]], "supercell_ang": [[8.821, 8.821, 8.609], [8.821, -8.821, -8.609], [-8.821, 8.821, -8.609]], "lowest_form": ["B 0.00 0.00 0.00", "O -1.10 0.73 0.67", "O 1.10 -0.73 0.67", "O 0.73 1.10 -0.67", "O -0.73 -1.10 -0.67", "Ge -2.42 0.02 -0.79", "Ge 0.02 2.42 0.79", "Ge -0.02 -2.42 0.79", "Ge 2.42 -0.02 -0.79", "O -0.87 -1.41 2.15", "O -1.41 0.87 -2.15", "O 0.88 1.41 2.15", "O 1.41 -0.87 -2.15", "Ge 0.07 -2.23 -2.19", "Ge -2.23 -0.07 2.19", "Ge -0.07 2.23 -2.19", "Ge 2.23 0.07 2.19", "O 3.03 0.84 0.70", "O -0.84 3.03 -0.70", "O -3.03 -0.85 0.70", "O 0.84 -3.03 -0.70", "O -0.90 3.07 2.18", "O -3.07 -0.90 -2.18", "O 3.07 0.90 -2.18", "O 0.90 -3.07 2.18", "O -1.39 -3.57 0.70", "O -3.57 1.39 -0.70", "O 1.39 3.57 0.71", "O 3.57 -1.39 -0.70", "O -1.33 0.82 3.56", "O 0.82 1.33 -3.56", "O -0.82 -1.33 -3.57", "O 1.33 -0.82 3.57", "Ge 0.00 2.21 3.61", "Ge 0.00 -2.21 3.61", "Ge -2.21 0.00 -3.61", "Ge 2.21 0.00 -3.61", "O -3.49 1.35 2.12", "O -1.35 -3.49 -2.12", "O 1.35 3.49 -2.12", "O 3.49 -1.35 2.12"], "highest_saddle": ["B 0.00 0.00 0.00", "O 0.31 1.36 0.23", "O -1.08 -0.89 0.25", "O 0.85 -0.57 -0.99", "O 1.00 -0.59 1.56", "Ge 2.28 0.21 0.32", "O -1.75 1.09 -1.17", "Ge -0.41 -2.19 -1.25", "O -1.79 1.12 1.69", "Ge -0.35 -2.10 1.75", "Ge -2.76 0.32 0.27", "Ge -0.45 2.52 -1.23", "O 0.44 -2.85 0.25", "O 0.46 1.56 -2.58", "Ge -0.46 2.48 1.74", "O -1.21 -1.15 -2.57", "O 2.68 1.09 -1.17", "Ge 1.85 0.28 -2.65", "O 2.72 1.14 1.75", "O 3.26 -1.22 0.26", "O -1.19 -1.12 3.09", "O 0.44 1.55 3.10", "O -1.23 3.28 0.26", "Ge 1.81 0.23 3.15", "O -3.42 -0.65 -1.15", "Ge -2.61 0.21 -2.61", "O -3.42 -0.66 1.68", "O 0.52 -2.85 -2.63", "O -1.78 -3.34 -1.16", "O 0.97 3.73 -1.16", "Ge -2.60 0.22 3.13", "O -1.75 -3.30 1.66", "O 0.97 -0.62 -4.01", "O 0.97 3.71 1.67", "O 3.12 -1.13 -2.56", "O 0.51 -2.84 3.14", "O -4.01 1.61 0.26", "O -1.26 3.29 -2.64", "O 2.69 -3.34 -1.17"]}, "warnings_in_any_run_including_those_set_aside": {"cutoff_below_recommended": "The cutoff of 420 eV is below the recommended 500 eV.", "lost_moment": "An atom or the cell lost its initial magnetic moment.", "neb_end_point": "The last end point is at least 0.599 eV higher than another geometry on the same side of the energy maximum, so the barrier from this end point is underestimated."}, "run_times": ["a first look at one charge, with several r²SCAN relaxations side by side, in our DFT code (97 atoms): 164 s on 16 vCPUs (AMD EPYC).", "a stretch of the search, which is many r²SCAN relaxations and elastic bands, in our DFT code, 2 runs (97 to 289 atoms): 3,250 to 3,821 s each on 16 vCPUs (AMD EPYC).", "r²SCAN single point, in our DFT code, 2 runs (97 atoms): 18 to 24 s each on 16 vCPUs (AMD EPYC).", "r²SCAN single point, at the higher cutoff and on the finer mesh, in our DFT code, 2 runs (289 atoms): 329 to 385 s each on 16 vCPUs (AMD EPYC).", "relaxations in r²SCAN and then in HSE06, in our DFT code (97 atoms): 86 s on 16 vCPUs (AMD EPYC).", "elastic bands in r²SCAN and then in HSE06, with their ends' relaxations, in our DFT code (97 atoms): 315 s on 16 vCPUs (AMD EPYC).", "HSE06 single point, in our DFT code (97 atoms): 63 s on 16 vCPUs (AMD EPYC).", "r²SCAN single points that test a closed shell against spin-polarised states, in our DFT code, 3 runs (97 to 289 atoms): 48 to 333 s each on 16 vCPUs (AMD EPYC)."]}